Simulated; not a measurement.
{"formula": "Y5GaTe5", "space_group": "C2/m", "property": "plasma frequency and Fermi velocity", "method": {"name": "r²SCAN+rVV10", "program": "The DFT code and BoltzTraP2 26.3.1", "known_error": "In our tests on 28 metals, its plasma frequencies missed the measured ones by 13% in the median and were mostly too high, most of all in the magnets Fe and FeSn, at 1.7 and 2.6 times the measured."}, "notes": ["BoltzTraP2 interpolated the bands from 1171 irreducible k-points. The sums over the Fermi surface are at 300 K, without spin–orbit coupling. The plasma frequency is Drude's, unscreened. All electrons are taken to have one mean free path λ, which isn't calculated. Correlations that make electrons heavier are left out."], "caution": "Some of these results are doubtful; see the notes after them.", "structure": {"cell": {"a": 13.724, "b": 6.101, "c": 8.588, "beta": 108.64}, "sites": [["Y", "2a", 0, 0, 0], ["Y", "4i", 0.3433, 0, 0.6805], ["Y", "4i", 0.344, 0, 0.1611], ["Ga", "2b", 0, 0.5, 0], ["Te", "2d", 0, 0.5, 0.5], ["Te", "4i", 0.1656, 0, 0.828], ["Te", "4i", 0.1741, 0, 0.3354]], "relaxed_in": "r²SCAN+rVV10", "starting_structure": "a calculated one from the Alexandria database"}, "values": {"plasma_frequency_eV": 1.08, "rms_fermi_velocity_1e5_m_per_s": 3.63, "resistivity_times_mean_free_path_1e-16_ohm_m2": 159, "lowest_plasma_frequency_eV": 0.97, "highest_plasma_frequency_eV": 1.23, "resistivity_times_mean_free_path_along_best_axis_1e-16_ohm_m2": 135, "resistivity_times_mean_free_path_along_worst_axis_1e-16_ohm_m2": 176}, "ground_state": {"method": "r²SCAN+rVV10", "program": "dft", "energy_above_hull_meV_per_atom": 36, "magnetic_order": "none"}, "notes_on_the_results": {"notes": ["The plasma frequency is 1.23 eV at 31° from c, 1.01 at 31° from the normal to the bc plane and 0.97 along b, with a root mean square of 1.08.", "The resistivity times λ is 135 × 10⁻¹⁶ Ω m² at 24° from c, 173 at 24° from the normal to the bc plane and 176 along b, with a harmonic mean of 159.", "These figures aren't quite converged: between the two densest k-meshes that were used, the lowest, the middle and the highest plasma frequency differ by 0.02, 0.10 and 0.03 eV, and their root mean square by 4%.", "In this method it has few carriers, whose number rests on a slight overlap of the bands, so these figures are only rough."]}, "run_times": {"this_property": ["r²SCAN+rVV10 single point with band energies, 7 runs (11 atoms, 135 k-points): from 25 s (bands at 72 k-points) to 2.9 min (bands at 1,171 k-points) on 16 vCPUs, summing to 7.3 min.", "BoltzTraP2, band interpolation and Boltzmann transport, 4 runs (11 atoms, 5 bands): from 2 s (429 irreducible k-points) to 6 s (1,171 irreducible k-points) on 4 vCPUs (Intel Xeon), summing to 14 s.", "Together these used 2.0 vCPU-hours."]}}